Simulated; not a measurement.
{"formula": "NiCu2", "space_group": "Cmcm", "property": "electric field gradients and quadrupole couplings", "method": {"name": "r²SCAN", "program": "our DFT code", "known_error": "In our tests on 74 crystals, 83 quadrupole couplings of various elements lay typically 10% from the measured ones, and within 25% four times in five, though small ones can be far off."}, "notes": ["The gradients are for atoms at rest. Vzz is the tensor's principal value of largest size. A coupling is the size of eQVzz/h, for the isotope's tabulated quadrupole moment Q (Stone, IAEA, INDC(NDS)-0833, 2021).", "The gradient at Ni is less sure than the known error says. In our repeats of gradients over 0.3 × 10²¹ V/m² that passed our other checks, our DFT code's and VASP's sizes differed by over a quarter at 17 of 48 sites of Ni and 12 of 44 of Ir, against 4% of all others."], "caution": "Some of these results are doubtful; see the notes after them.", "structure": {"cell": {"a": 7.477, "b": 4.327, "c": 4.102}, "sites": [["Ni", "4c", 0, 0.1606, 0.25], ["Cu", "8g", 0.1652, 0.6661, 0.25]], "relaxed_in": "r²SCAN", "starting_structure": "a calculated one from the Alexandria database"}, "values": {"sites": {"Ni": {"Vzz_1e21_V_per_m2": -0.37, "asymmetry": 0.44, "isotope": "61Ni", "quadrupole_coupling_size_MHz": 1.43, "highest_NQR_line_MHz": 0.739}, "Cu": {"Vzz_1e21_V_per_m2": -0.2, "asymmetry": 0.61, "Vzz_axis": "at 13° to its shortest bond (to Cu)", "isotope": "63Cu", "quadrupole_coupling_size_MHz": 1.08, "highest_NQR_line_MHz": 0.575}}}, "ground_state": {"method": "r²SCAN", "program": "our DFT code", "energy_above_hull_meV_per_atom": 47, "magnetic_order": "none"}, "notes_on_the_results": {"notes": ["At Cu, a coarser mesh of k-points changes the gradient by 15%.", "By Löwdin's projections, Cu's d orbitals hold 9.78 electrons, and dxy + dx²−y² − (dxz + dyz)/2 − dz² is +0.01, with z along the axis of Vzz. These counts move charge from anions to cations, so they compare only between sites with like neighbours, and to about 0.03 electron. A positive imbalance makes Vzz more positive, but uneven p orbitals, which aren't counted, often outweigh it.", "At Ni, a coarser mesh of k-points may change the gradient by up to a quarter, or by 0.04 × 10²¹ V/m² where it is small.", "The remaining notes are on the crystal's structure and ground state.", "Another structure of this formula, one from Alexandria in space group P-3m1, lies 26 meV per atom below the crystal."]}, "run_times": {"this_property": ["Our DFT code, r²SCAN single point with electric field gradients (6 atoms, 5,880 k-points): 49 s on 16 vCPUs (Intel Xeon).", "Our DFT code, r²SCAN single point with electric field gradients (6 atoms, 2,640 k-points): 57 s on 4 vCPUs (Intel Xeon).", "Our DFT code, r²SCAN single point (6 atoms, 1,440 k-points): 51 s on 4 vCPUs (Intel Xeon).", "Together these used 20 vCPU-minutes."]}}